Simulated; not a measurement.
{"formula": "Sr4AlTaO8", "space_group": "Cmmm", "property": "relaxed structure and formation energy", "method": {"name": "r²SCAN", "program": "dft", "known_error": "On oxides and halides in our tests, it missed measured formation enthalpies by 0.07 eV per atom and volumes by 1% on average. Its competing phases and elements may have used any of our builds. Put on one zero, their energies agreed within 0.13 meV per atom in nine of ten, but about one magnetic run in fifty ended in another state."}, "notes": ["A learned potential took the relaxation's first steps, and DFT finished it. No distortion of lower symmetry was looked for, except any that an order of spins or orbitals brings, so the crystal may be unstable against one.", "The values with spin–orbit coupling rest on a further run, with no atom moved. All the others leave it out.", "The hull is built from a list of measured and predicted phases of these elements, in the same method. Most of those were relaxed by a learned potential and then loosely by DFT, which in a few left the potential's cell as it was.", "In our tests the cohesive energies of 22 transition metals missed by 0.4 eV per atom on average, and a compound carries its elements' errors in proportion.", "A label such as Sr1 counts that element's sites, in the structure's order.", "The formation energy is relative to fcc Sr (ferromagnetic in r²SCAN, unlike the real metal; the moments lower that metal by about 8 meV per Sr atom), fcc Al, bcc Ta and O₂ molecules.", "Our list of phases has no other structure of this formula, so none was compared.", "In a wide-gap oxide of Ti, V, Nb, Ta, Mo or W, the gap in r²SCAN is typically 0 to 15% below the measured edge of absorption, by our tests."], "values": {"formation_energy_eV_per_atom": -3.265, "energy_above_hull_meV_per_atom": 0, "cohesive_energy_eV_per_atom": 6.23, "band_gap_eV": 3.93, "gap_is_direct": false, "least_direct_gap_eV": 4.09, "density_g_per_cm3": 6.02, "volume_Å3_per_atom": 13.53, "magnetic_order": "none", "formation_energy_with_spin_orbit_eV_per_atom": -3.264, "band_gap_with_spin_orbit_eV": 3.91, "least_direct_gap_with_spin_orbit_eV": 4.04, "dimensions_of_bonding": 3, "is_polar": false, "nearest_neighbours_Å": {"Al–O": 1.91, "Ta–O": 1.96, "Sr–O": 2.46}, "neighbours": {"Sr1 and Sr2": "9 O at 2.46 to 2.74 Å", "Al": "6 O (4 at 1.91 and 2 at 1.97 Å) [AlO₆ octahedron]", "Ta": "6 O (4 at 1.96 and 2 at 2.02 Å) [TaO₆ octahedron]", "O1": "1 Al at 1.97 Å and 5 Sr (1 at 2.46 and 4 at 2.74 Å)", "O2": "1 Ta at 2.02 Å and 5 Sr (1 at 2.48, 2 at 2.73 and 2 at 2.74 Å)", "O3": "1 Al at 1.91 Å, 1 Ta at 1.96 Å (Al–O–Ta 180°) and 4 Sr (2 at 2.66 and 2 at 2.71 Å)"}, "shortest_distances_of_other_pairs_Å": {"Sr–Al": 3.29, "Sr–Ta": 3.3, "Sr–Sr": 3.67, "Al–Ta": 3.87}, "lowest_mixture_of_other_formulas": [{"formula": "Sr2AlTaO6", "space_group": "Fm-3m", "share_of_atoms": 0.714, "formation_energy_eV_per_atom": -3.372, "structure_is_from": "the Materials Project"}, {"formula": "SrO", "space_group": "Fm-3m", "share_of_atoms": 0.286, "formation_energy_eV_per_atom": -2.976, "structure_is_from": "the Materials Project"}], "energy_above_that_mixture_meV_per_atom": -6}, "structure": {"cell": {"a": 5.476, "b": 12.657, "c": 5.464}, "sites": [["Sr", "4i", 0, 0.3502, 0], ["Sr", "4j", 0, 0.1448, 0.5], ["Al", "2a", 0, 0, 0], ["Ta", "2c", 0.5, 0, 0.5], ["O", "4i", 0, 0.1555, 0], ["O", "4j", 0, 0.3405, 0.5], ["O", "8o", 0.2461, 0, 0.2469]], "relaxed_in": "r²SCAN", "before_relaxation": {"source": "a guess, made by putting other elements into another crystal's structure, and relaxing or resizing it with learned potentials", "space_group": "Cmmm", "cell": {"a": 5.483, "b": 12.633, "c": 5.471}, "sites": [["Sr", "4i", 0, 0.3506, 0], ["Sr", "4j", 0, 0.1445, 0.5], ["Al", "2a", 0, 0, 0], ["Ta", "2c", 0.5, 0, 0.5], ["O", "4i", 0, 0.1546, 0], ["O", "4j", 0, 0.3404, 0.5], ["O", "8o", 0.2467, 0, 0.247]]}}, "notes_on_the_results": {"notes": ["Through its 9 O, Sr1 shares faces with 5 Sr, 2 Al and 2 Ta, edges with 4 Sr, and corners with 8 Sr and 1 Al. Through its 9 O, Sr2 shares faces with 5 Sr, 2 Al and 2 Ta, edges with 4 Sr, and corners with 8 Sr and 1 Ta. Through its 6 O, Al shares faces with 8 Sr, and corners with 2 Sr and 4 Ta. Through its 6 O, Ta shares faces with 8 Sr, and corners with 2 Sr and 4 Al.", "The relaxed crystal is itself among the listed phases, one built by analogy with a form of Sr₄FeTaO₈.", "No moments survive from a start with parallel spins.", "The band gap is indirect, from the zone-boundary point k = (0, 1, 0.5) to the zone-boundary point k = (0, 0, 0.5). The least direct gap lies at the zone-boundary point k = (0, 1, 0). Here k is in the reciprocal axes of the conventional cell."]}, "run_times": {"relaxation_and_ground_state": ["The learned potential PET-MAD, first guess at the structure, which DFT may not use (14 atoms): 9 s on 4 vCPUs (AMD EPYC).", "r²SCAN single point, 3 runs (14 atoms): from 7 s (36 k-points) to 16 s (200 k-points) on 4 vCPUs (AMD EPYC), summing to 37 s.", "r²SCAN relaxation (14 atoms, 75 k-points, 5 steps): 14 s on 4 vCPUs (AMD EPYC).", "r²SCAN single point with band energies, 2 runs (14 atoms, 75 k-points): 9 s (bands at 16 k-points) and 17 s (bands at 64 k-points) on 4 vCPUs (AMD EPYC).", "r²SCAN+SOC single point with band energies (14 atoms, 36 k-points, bands at 9 k-points): 8 s on 16 vCPUs (AMD EPYC).", "Together these used 7.9 vCPU-minutes."]}}